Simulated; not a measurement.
{"formula": "FeNb4Se8", "space_group": "P6_3/mmc", "property": "band gap", "method": {"name": "HSE06, without phonons or spin–orbit coupling", "program": "dft", "known_error": "In our tests HSE06 left no gap in two magnets that are measured to have one of about 1 eV or more."}, "notes": ["The calculation keeps the crystal's symmetry, so it could miss a gap that needs orbitals or charges to order, or atoms to pair.", "The remaining notes are on the crystal's structure and ground state.", "Without a U, r²SCAN can turn an insulating sulfide or selenide with moments into a metal, as r²SCAN did GaV₄S₈ in our tests, though most such metals had no gap in HSE06 either.", "r²SCAN can give a metal moments that are too large, or that the real one lacks, and can choose the wrong order."], "caution": "The crystal's structure or ground state is in some doubt; see the notes after the results.", "values": {"band_gap_eV": 0.0}, "measured": ["Measured: band gap 0 eV (metallic, no gap)."], "structure": {"cell": {"a": 6.978, "c": 12.857}, "sites": [["Fe", "2a", 0, 0, 0], ["Nb", "2b", 0, 0, 0.25], ["Nb", "6h", 0.4914, 0.9828, 0.25], ["Se", "4f", "1/3", "2/3", 0.1161], ["Se", "12k", 0.168, 0.336, 0.6223]], "relaxed_in": "r²SCAN", "starting_structure": "a calculated one from the Materials Project"}, "ground_state": {"method": "r²SCAN", "program": "dft", "energy_above_hull_meV_per_atom": 0, "band_gap_eV": 0.0, "magnetic_order": "ferromagnetic"}, "notes_on_the_results": {"notes": ["Neither spin has a gap at the Fermi level in HSE06.", "The remaining notes are on the crystal's structure and ground state.", "A distortion to a lower symmetry shifts atoms by up to 0.02 Å, which is averaged out in the structure that is given."]}, "run_times": {"this_property": ["HSE06 single point with band energies, 2 runs (26 atoms, 32 k-points, bands at 4 k-points, spin-polarised): 3.2 to 4.9 min each on 32 vCPUs (AMD EPYC).", "PBEsol+U single point, 3 runs (26 atoms, 12 k-points, spin-polarised): 15 to 48 s each on 4 vCPUs (AMD EPYC), summing to 94 s.", "PBEsol+U search for the lowest filling of the orbitals (26 atoms, 12 k-points, spin-polarised, light settings): 12 min on 16 vCPUs (AMD EPYC).", "PBEsol+U single point, 2 runs (26 atoms, 12 k-points, spin-polarised): 2.8 to 3.3 min each on 4 vCPUs (AMD EPYC).", "Together these used 8.0 vCPU-hours."]}}